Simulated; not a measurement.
{"formula": "Ni2ScAsO6", "space_group": "R3", "property": "orbital make-up of the electronic states", "method": {"name": "r²SCAN+U (U = 2.4 eV on Ni), with Löwdin's projections of the states", "program": "our DFT code", "known_error": "In our tests on eleven compounds of Cr to Ni, VASP's U, which acts on other orbitals than our DFT code's, gave the d states 1 to 9 points more of the valence edge, in one made the lowest empty state another band's, and moved the d states' centre up by up to 0.4 eV and the anion's p down by up to 0.6 in the five where those were compared, while another choice of orbitals often changes a share by 10 to 60% of itself."}, "notes": ["Our DFT code projects the states on free atoms' orbitals, made orthogonal by Löwdin's method, and our own script averages over energy, so counts and shares are approximate.", "A shell's centre is the mean energy of the middle 80% of its filled states, over all its element's atoms, and its marks are the means around their 10% and 90% points. Its count includes its share of the bonds, so a formally empty shell has one too.", "What a shell has below the lowest energy that is counted, as in the 2s bands of N, O and F, is left out, so its count can be short.", "Energies are from the valence-band top, and states are counted down to −12 eV, or −17 for As 4s. A shell may have gaps between its marks, so its centre is a mean and needn't be a level. Weight in a distant band can pull a mark far out, and the centre too.", "The U lowers the filled states of the shell that it acts on and raises the empty ones, so these figures depend on its size.", "The shares of the highest filled and the lowest empty state are means over any states that are degenerate with them. Those within 0.3 eV can differ, since a flatter band nearby can outweigh that state.", "The rest of the states lies in shells that aren't named, such as most elements' outer s, or in no orbital, as between the atoms. Most metals' empty p shells aren't projected on, so their neighbours' counts and shares take in part of that weight.", "The d shell of Sc is wide enough to take in part of the neighbours' states, so its weight in the filled states can be too high.", "The remaining notes are on the crystal's structure and ground state.", "In our tests on oxides of divalent Mn or Ni, the gap in r²SCAN with a U was mostly too narrow, by up to 1.8 eV.", "r²SCAN+U can choose the wrong magnetic order, or give one to a crystal that really has none."], "values": {"filled_shells": {"Ni 3d": {"electrons_per_atom": 8.2, "centre_eV": -2.62, "lower_mark_eV": -5.2, "upper_mark_eV": -0.8}, "Sc 3d": {"electrons_per_atom": 1.2, "centre_eV": -3.6, "lower_mark_eV": -6.4, "upper_mark_eV": -1.2}, "As 4s": {"electrons_per_atom": 0.7, "centre_eV": -9.75, "lower_mark_eV": -10.0, "upper_mark_eV": -7.5}, "As 4p": {"electrons_per_atom": 1.1, "centre_eV": -5.99, "lower_mark_eV": -6.6, "upper_mark_eV": -3.4}, "O 2p": {"electrons_per_atom": 5.1, "centre_eV": -3.18, "lower_mark_eV": -6.3, "upper_mark_eV": -0.8}}, "shares_within_0.3_eV_of_the_valence_band_top_percent": {"O 2p": 65, "Ni 3d": 31, "Sc 3d": 2, "the rest": 2}, "shares_within_0.3_eV_of_the_conduction_band_bottom_percent": {"Ni 3d": 41, "Sc 3d": 22, "O 2p": 17, "As 4s": 13, "the rest": 7}, "shares_of_the_highest_filled_state_percent": {"O 2p": 66, "Ni 3d": 32, "the rest": 2}, "shares_of_the_lowest_empty_state_percent": {"Sc 3d": 29, "Ni 3d": 27, "O 2p": 18, "As 4s": 18, "As 4p": 1, "the rest": 8}}, "structure": {"cell": {"a": 5.05, "c": 13.698}, "sites": [["Ni", "3a", 0, 0, 0], ["Ni", "3a", 0, 0, 0.4927], ["Sc", "3a", 0, 0, 0.2032], ["As", "3a", 0, 0, 0.6944], ["O", "9b", 0.0091, 0.3726, 0.4281], ["O", "9b", 0.0506, 0.6727, 0.2722]], "relaxed_in": "r²SCAN+U (U = 2.4 eV on Ni)", "starting_structure": "a calculated one from the Alexandria database"}, "ground_state": {"method": "r²SCAN+U", "program": "our DFT code", "energy_above_hull_meV_per_atom": 44, "magnetic_order": "ferrimagnetic"}, "notes_on_the_results": {"notes": ["The remaining notes are on the crystal's structure and ground state.", "Its opposed Ni moments are equal, as in an antiferromagnet, and it counts as ferrimagnetic only because no symmetry relates their sites."]}, "run_times": {"this_property": ["Our DFT code, r²SCAN+U single point with density of states (10 atoms, 6×6×6 k-mesh, 13×13×13 k-mesh for the density of states, spin-polarised): 51 s on 16 vCPUs (AMD EPYC)."]}}